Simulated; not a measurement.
{"formula": "BaSrYNbO6", "space_group": "P-1", "property": "Seebeck coefficient against doping and temperature", "of": {"carriers": "electrons"}, "method": {"name": "Boltzmann equation at a constant relaxation time, on r²SCAN's bands with spin–orbit coupling", "program": "The DFT code and BoltzTraP2 26.3.1", "known_error": "In our only tests with gaps over 1 eV in r²SCAN, on three oxides and TiCoSb, whose gaps reach 2.2 eV, it fell short of all 14 measured coefficients, typically by a third. Our checks add no k-points between the lines that a note describes, so a value can occasionally be off by several times what they show, above all where many bands cross near an edge, as in a supercell."}, "notes": ["Each mass is that of one parabolic band with as many electrons and the same conductivity or Seebeck coefficient.", "The values without an axis are for grains of all orientations side by side. In so low a symmetry the axes are the conductivity's principal ones, which are found anew at each doping and temperature.", "While one sign of carrier conducts, the coefficient depends on how the relaxation time changes with energy, and not on its length. The second set of values has scattering in proportion to the density of states, which in doped crystals missed measurements by more, nearly always falling short, and sometimes had the wrong sign.", "Doping only moves the Fermi level in the static crystal's bands, which is crude at 10²¹ per cm³. Phonon drag and polarons are left out, and whether the crystal can be so doped or so heated isn't calculated.", "The remaining notes are on the crystal's structure and ground state.", "In a wide-gap oxide of Ti, V, Nb, Ta, Mo or W, the gap in r²SCAN is typically 0 to 15% below the measured edge of absorption, by our tests."], "caution": "Some of these results are doubtful; see the notes after them.", "values": {"net_doping_per_cm3": [1e+18, 1e+19, 1e+20, 1e+21], "seebeck_coefficient_microvolt_per_K": {"300 K": [-626, -428, -237, -88], "600 K": [-722, -523, -327, -147], "900 K": [-770, -572, -374, -184]}, "seebeck_coefficient_with_scattering_by_density_of_states_microvolt_per_K": {"300 K": [-535, -340, -170, -54], "600 K": [-657, -459, -267, -109], "900 K": [-718, -520, -325, -147]}, "seebeck_coefficient_by_axis_microvolt_per_K": {"best conducting": {"300 K": [-622, -424, -232, -75], "600 K": [-708, -510, -313, -132], "900 K": [-755, -557, -359, -170]}, "second": {"300 K": [-619, -422, -228, -81], "600 K": [-711, -513, -317, -142], "900 K": [-763, -565, -368, -180]}, "third": {"300 K": [-675, -480, -307, -131], "600 K": [-786, -588, -390, -186], "900 K": [-815, -617, -418, -215]}}, "conductivity_over_relaxation_time_1e18_per_ohm_m_s": {"300 K": [0.029, 0.29, 2.9, 26], "600 K": [0.027, 0.27, 2.7, 25], "900 K": [0.025, 0.25, 2.5, 24]}, "conductivity_over_relaxation_time_by_axis_1e18_per_ohm_m_s": {"best conducting": {"300 K": [0.045, 0.45, 4.4, 37], "600 K": [0.038, 0.38, 3.8, 33], "900 K": [0.033, 0.33, 3.3, 30]}, "second": {"300 K": [0.035, 0.35, 3.4, 27], "600 K": [0.03, 0.3, 2.9, 26], "900 K": [0.027, 0.27, 2.6, 25]}, "third": {"300 K": [0.008, 0.08, 0.82, 15], "600 K": [0.013, 0.13, 1.3, 17], "900 K": [0.015, 0.15, 1.6, 17]}}, "fermi_level_above_the_conduction_band_bottom_eV": {"300 K": [-0.11, -0.05, 0.02, 0.13], "600 K": [-0.29, -0.17, -0.05, 0.11], "900 K": [-0.49, -0.32, -0.13, 0.08]}, "conductivity_mass_in_electron_masses": {"300 K": [0.97, 0.97, 0.98, 1.1], "600 K": [1.0, 1.0, 1.1, 1.1], "900 K": [1.1, 1.1, 1.1, 1.2]}, "seebeck_mass_in_electron_masses": {"300 K": [2.8, 2.8, 2.8, 3.1], "600 K": [2.9, 2.9, 2.9, 3.0], "900 K": [2.8, 2.8, 2.8, 2.8]}, "highest_power_factor_over_relaxation_time_1e10_W_per_m_K2_s": {"300 K": 21, "600 K": 55, "900 K": 81}, "doping_at_that_power_factor_per_cm3": {"300 K": 5e+20, "600 K": 1e+21, "900 K": 1e+21}, "seebeck_coefficient_at_that_power_factor_microvolt_per_K": {"300 K": -119, "600 K": -147, "900 K": -184}, "gap_of_these_bands_eV": 3.72}, "structure": {"cell": {"a": 5.917, "b": 5.917, "c": 8.355, "alpha": 89.8, "beta": 89.9, "gamma": 89.63}, "sites": [["Ba", "2i", 0.0051, 0.5111, 0.2501], ["Sr", "2i", 0.5017, 0.0177, 0.2496], ["Y", "1a", 0, 0, 0], ["Y", "1h", 0.5, 0.5, 0.5], ["Nb", "1b", 0, 0, 0.5], ["Nb", "1e", 0.5, 0.5, 0], ["O", "2i", 0.0631, 0.9779, 0.7351], ["O", "2i", 0.2118, 0.2596, 0.4852], ["O", "2i", 0.2386, 0.2904, 0.0116], ["O", "2i", 0.2621, 0.7925, 0.4565], ["O", "2i", 0.2964, 0.7661, 0.0425], ["O", "2i", 0.4539, 0.5432, 0.7648]], "relaxed_in": "r²SCAN", "starting_structure": "a calculated one from the Alexandria database"}, "ground_state": {"method": "r²SCAN", "program": "dft", "energy_above_hull_meV_per_atom": 13, "magnetic_order": "none"}, "notes_on_the_results": {"notes": ["The bands have a gap of 3.72 eV, against a gap of 3.72 eV without spin–orbit coupling.", "Within 0.3 eV of their bottom, the conduction bands have minima at Γ (one valley), at Γ (one valley, 0.06 eV higher), at Γ (one valley, 0.12 eV higher), at the zone-boundary point k = (0.5, 0.5, 0) (one valley, 0.15 eV higher) and further off at other points. Here k is in the reciprocal axes of the conventional cell. Valleys with a barrier of under 15 meV between them count as one. Where two bands cross, the interpolation can make the crossing look like a valley.", "The sums count the calculated bands' states within 1.2 eV of the band edges, with BoltzTraP2's limit on the Fermi function's argument (fd._FD_XMAX) set to 60. For the second set, our script finds the mean squared velocity at each energy in bins of 0.005 meV, on up to eight randomly shifted k-meshes.", "BoltzTraP2 interpolated the bands from 1,694 k-points that symmetry leaves distinct, and misses further points near the edges by about 1 meV. The crystal's lattice planes lie up to 8.4 Å apart, so each k-point near a band edge was put on a line of 12 across the zone, at right angles to those planes. As a check, the sums were repeated with lines of half as many, and with a Fourier series that is smoother from one line to the next, each time with other random shifts. That changes the given tables of Seebeck coefficients and conductivities by 5% or less, with a coefficient's size taken as at least 86 μV/K and at most 500.", "The highest power factor is sought among the dopings of 10¹⁷ to 10²¹ per cm³ that give the coefficient the carriers' own sign, and leave the Fermi level within 0.5 eV of the gap. At 600 and 900 K it is still rising at one of those limits."]}, "run_times": {"this_property": ["r²SCAN+SOC single point with band energies, 4 runs (20 atoms, 36 k-points): from 61 s (bands at 147 k-points) to 2.8 min (bands at 153 k-points) on 16 vCPUs, summing to 6.7 min.", "r²SCAN+SOC single point with band energies, 6 runs (20 atoms, 36 k-points): from 91 s to 9.5 min (both of those: bands at 201 k-points) on 16 vCPUs (Intel Xeon), summing to 29 min.", "BoltzTraP2, band interpolation and Boltzmann transport, 3 runs (20 atoms, 23 bands): from 43 s (1,199 irreducible k-points) to 49 s (1,694 irreducible k-points) on 4 vCPUs (AMD EPYC), summing to 2.3 min.", "BoltzTraP2, band interpolation and search for valleys (20 atoms, 23 bands, 496 irreducible k-points): 7 s on 4 vCPUs (AMD EPYC).", "Together these used 9.7 vCPU-hours."]}}